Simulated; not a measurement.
{"formula": "V2CrCo3", "space_group": "Cmmm", "property": "electric field gradients and quadrupole couplings", "method": {"name": "r²SCAN", "program": "dft", "known_error": "In our tests on 74 crystals, none a known magnet or with a U, 83 quadrupole couplings lay typically 10% from the measured ones, but small ones can be far off, and in four salts with nearly degenerate d orbitals Fe's Mössbauer splittings were mostly 1.6 to 3 times too large."}, "notes": ["The gradients are for atoms at rest. Vzz is the tensor's principal value of largest size. A coupling is the size of eQVzz/h, for the isotope's tabulated quadrupole moment Q (Stone, IAEA, INDC(NDS)-0833, 2021). A site's number counts its element's sites in the structure's order.", "The gradients are those of the magnetic state, whose order, uneven filling of the orbitals or slight distortion can give a site a gradient or an asymmetry that the structure's symmetry forbids. Where it makes a site's atoms differ, the largest is given. An NQR line leaves out the hyperfine field of that order, which would split it.", "The remaining notes are on the crystal's structure and ground state.", "r²SCAN puts the magnetic metals Cr, Fe and Co too low in energy beside many of their compounds, so one that has been made can seem unstable, most of all where that element is among its competing phases.", "r²SCAN can give a metal moments that are too large, or that the real one lacks, and can choose the wrong order."], "caution": "Some of these results are doubtful; see the notes after them.", "values": {"sites": {"V": {"Vzz_1e21_V_per_m2": -0.76, "asymmetry": 0.3, "Vzz_axis": "along c", "isotope": "51V", "quadrupole_coupling_size_MHz": 0.958, "highest_NQR_line_MHz": 0.203}, "Cr": {"Vzz_1e21_V_per_m2": -0.9, "asymmetry": 0.33, "isotope": "53Cr", "quadrupole_coupling_size_MHz": 3.28, "highest_NQR_line_MHz": 1.67}, "Co1": {"Vzz_1e21_V_per_m2": -2.18, "asymmetry": 0.76, "isotope": "59Co", "quadrupole_coupling_size_MHz": 22.1, "highest_NQR_line_MHz": 4.45}, "Co2": {"Vzz_1e21_V_per_m2": 0.64, "asymmetry": 0.41, "isotope": "59Co", "quadrupole_coupling_size_MHz": 6.52, "highest_NQR_line_MHz": 1.37}}}, "structure": {"cell": {"a": 4.077, "b": 12.085, "c": 2.909}, "sites": [["V", "4i", 0, 0.3367, 0], ["Cr", "2a", 0, 0, 0], ["Co", "2c", 0.5, 0, 0.5], ["Co", "4j", 0, 0.1731, 0.5]], "relaxed_in": "r²SCAN", "starting_structure": "a calculated one from the Alexandria database"}, "ground_state": {"method": "r²SCAN", "program": "dft", "energy_above_hull_meV_per_atom": 48, "magnetic_order": "antiferromagnetic"}, "notes_on_the_results": {"notes": ["By Löwdin's projections, V's d orbitals hold 3.99 electrons, and dxy + dx²−y² − (dxz + dyz)/2 − dz² is −0.03, with z along the axis of Vzz. These counts move charge from anions to cations, so they compare only between sites with like neighbours, and to about 0.03 electron. A positive imbalance makes Vzz more positive, but uneven p orbitals, which aren't counted, often outweigh it.", "At Cr, Co1 and Co2, a coarser mesh of k-points may change the gradient by up to a quarter, or by 0.04 × 10²¹ V/m² where it is small.", "The remaining notes are on the crystal's structure and ground state.", "The crystal's relaxation moved far from the starting structure."]}, "run_times": {"this_property": ["r²SCAN single point with electric field gradients, 2 runs (12 atoms, spin-polarised): 30 s (594 k-points) and 66 s (1,320 k-points) on 16 vCPUs (AMD EPYC).", "r²SCAN single point (12 atoms, 594 k-points, spin-polarised): 33 s on 16 vCPUs (AMD EPYC).", "Together these used 34 vCPU-minutes."]}}